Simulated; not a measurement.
{"formula": "Cs2Pa2PuTe6", "space_group": "C2/m", "property": "a calculation that gave no result", "of": {"calculation": "a calculation of field gradients", "settings": {"element": "Cs", "spin_orbit": false}}, "method": {"name": "a calculation of field gradients, for the crystal as relaxed in r²SCAN+rVV10", "program": "dft"}, "notes": ["The remaining notes are on the crystal's structure and ground state.", "Few compounds of Pa have been made, so a missing competing phase is likelier than usual.", "A partly filled 5f shell has several states in r²SCAN, and a calculation can end in one that is up to 0.1 eV per atom above the lowest, with another gap and another ranking of the magnetic orders. In our tests, r²SCAN's volumes for metals with moments on uranium, plutonium or americium ran from 6% too small to 15% too large.", "DFT can miss strong correlation in the 5f bands of protactinium and plutonium, so the real states at the Fermi level may be quite different.", "r²SCAN+rVV10 can give a metal moments that are too large, or that the real one lacks, and can choose the wrong order."], "caution": "The crystal's structure or ground state is in some doubt; see the notes after the results.", "structure": {"cell": {"a": 7.82, "b": 13.554, "c": 9.397, "beta": 105.81}, "sites": [["Cs", "4g", 0, 0.1635, 0], ["Pa", "4h", 0, 0.3321, 0.5], ["Pu", "2c", 0, 0, 0.5], ["Te", "4i", 0.2814, 0, 0.3067], ["Te", "8j", 0.2353, 0.1696, 0.6941]], "relaxed_in": "r²SCAN+rVV10", "starting_structure": "a calculated one from the Alexandria database"}, "ground_state": {"method": "r²SCAN+rVV10", "program": "dft", "energy_above_hull_meV_per_atom": 20, "magnetic_order": "ferromagnetic", "kind_of_order_is_decided_in_this_method": false}, "notes_on_the_results": {"notes": ["It was stopped before it finished.", "The remaining notes are on the crystal's structure and ground state.", "The ground state's moments on protactinium and plutonium are the spins alone, without the orbital moments that spin–orbit coupling brings. The real moments on protactinium and plutonium, and their order, may be quite different, and in many such metals they vanish.", "The magnetic order is undecided, since an order that lay near or below parallel spins in rougher runs has no final run on this structure.", "Relaxing the crystal in its magnetic order failed or led to another order, so its structure is not its own minimum.", "A distortion to a lower symmetry shifts atoms by up to 0.02 Å, which is averaged out in the structure that is given.", "Spin–orbit coupling takes the ground state's density of states at the Fermi level from 0.53 to 0.64 per eV per atom."]}, "run_times": {"this_calculation": ["r²SCAN+rVV10 single point with electric field gradients, with its SCF unconverged, 2 runs (22 atoms, 224 k-points, spin-polarised): 57 to 74 min each on 32 vCPUs (Intel Xeon).", "r²SCAN+rVV10 single point with electric field gradients, with its SCF unconverged (22 atoms, 112 k-points, spin-polarised): 29 min on 16 vCPUs (Intel Xeon).", "r²SCAN+rVV10 single point with electric field gradients (22 atoms, 112 k-points, spin-polarised): 48 min on 32 vCPUs (Intel Xeon).", "r²SCAN+rVV10 single point with electric field gradients, out of memory (22 atoms, 224 k-points, spin-polarised): 3 s on 32 vCPUs (Intel Xeon).", "Together these used 104 vCPU-hours."]}}